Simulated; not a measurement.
{"formula": "LaNiF5", "space_group": "C2/c", "property": "refractive index and optical absorption", "method": {"name": "r²SCAN+U by independent particles, moved to HSE06's gap, without excitons, local fields, phonons or spin–orbit coupling", "program": "dft", "known_error": "We have no test on magnets, and in our tests on 54 other crystals with direct gaps over 1.2 eV, it missed the refractive index measured below the gap by 3% on average."}, "notes": ["In a magnet one shift for all transitions is crude, and those within an ion's own shell, which colour many such crystals, are missing. r²SCAN+U misplaces the f levels of La, so the transitions from or to them are unreliable.", "The onsets share the error of HSE06's gap. In our tests on 44 magnetic insulators of 3d metals, HSE06 missed the measured gap, mostly an edge of absorption, by 0.7 eV on average, and was usually too wide.", "Coordinates of k are in the reciprocal axes of the conventional cell.", "The remaining notes are on the crystal's structure and ground state.", "In our tests on five chlorides and bromides, the gap in r²SCAN with a U was up to 1.5 eV too narrow. We have tested no fluoride, whose gap may be several eV too narrow.", "r²SCAN+U can choose the wrong magnetic order, or give one to a crystal that really has none."], "structure": {"cell": {"a": 9.32, "b": 6.682, "c": 7.938, "beta": 115.23}, "sites": [["La", "4e", 0, 0.442, 0.25], ["Ni", "4a", 0, 0, 0], ["F", "4e", 0, 0.0798, 0.25], ["F", "8f", 0.0108, 0.3007, 0.9694], ["F", "8f", 0.2315, 0.022, 0.6181]], "relaxed_in": "r²SCAN+U (U = 2.4 eV on Ni)", "starting_structure": "a calculated one from the Alexandria database"}, "values": {"refractive_index_at_long_wavelengths": 1.5, "electronic_permittivity": 2.25, "refractive_index_at_589_nm": 1.51, "refractive_index_at_589_nm_by_polarisation": {"along b": 1.5, "along c": 1.51, "perpendicular to the bc plane": 1.53}, "birefringence_at_long_wavelengths": 0.026, "birefringence_at_589_nm": 0.028, "abbe_number": 71, "onset_of_direct_absorption_at_1_per_μm_eV": 6.53, "onset_above_band_gap_eV": 0.16, "onset_of_direct_absorption_at_10_per_μm_eV": 7.14, "direct_absorption_at_589_nm_per_μm": 0, "efficiency_of_an_ideal_solar_cell_0.5_μm_thick_by_direct_absorption_percent": 0.0}, "ground_state": {"method": "r²SCAN+U", "program": "dft", "energy_above_hull_meV_per_atom": 108, "magnetic_order": "antiferromagnetic"}, "notes_on_the_results": {"notes": ["Every transition is moved up by 1.10 eV, which makes the least direct gap 6.39 eV, as in HSE06. The band gap in HSE06 is 6.37 eV, and without phonons nothing is absorbed between the two.", "The transition across r²SCAN+U's least direct gap, at the zone-boundary point k = (1, 0, −0.5), is forbidden or nearly so: its Kane energy 2|p|²/m is under 0.01 eV. No transition at that point up to 3.0 eV higher has a mean Kane energy of 1 eV.", "Some polarisation reaches 1 per μm at 6.50 eV, and at 7.18 eV all of them do, a spread of 0.68 eV. The first polarisation lies at 4° from c and the last perpendicular to the bc plane, 86° apart. In between, the strongest absorption falls back to 0.48 per μm, at 7.06 eV.", "Up to 13 eV, the mean ε₂, smoothed by 0.1 eV, has peaks of 0.43 at 7.5 eV, 1.7 at 9.6 eV, 2.5 at 10.7 eV and 2.4 at 12.5 eV."]}, "run_times": {"this_property": ["HSE06 single point with band energies (14 atoms, 30 k-points, bands at 5 k-points, spin-polarised): 30 s on 16 vCPUs (AMD EPYC).", "r²SCAN+U single point with independent-particle optics (14 atoms, 196 k-points, 145 bands, k·p interpolation between the k-points, spin-polarised): 82 s on 16 vCPUs (AMD EPYC).", "r²SCAN+U single point with independent-particle optics (14 atoms, 196 k-points, 1 k-point for the optics, 63 empty bands, spin-polarised): 74 s on 16 vCPUs (AMD EPYC).", "Together these used 50 vCPU-minutes."]}}